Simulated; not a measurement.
{"formula": "BaCu3S3", "space_group": "R-3", "property": "optical response and colour of a metal", "method": {"name": "r²SCAN", "program": "dft", "known_error": "In our tests on 21 metals, its reflectance near 633 nm missed the measured one by 4 percentage points in the median, but by 19 to 28 in copper, TiN and AuAl₂, and in an earlier test by 38 in VN."}, "notes": ["The spectrum is that of independent particles, without local fields or spin–orbit coupling. The free electrons' damping isn't calculated, but taken as 0.1 eV. The transitions between bands are smeared by 0.1 eV, and their lifetimes, which would smooth peaks and dips, are left out.", "A reflectance is a flat surface's at normal incidence, and the colour is that of its mirror reflection in daylight. They and ε are means over polarisations. The film is free-standing and has that mean ε, and the sunlight is AM1.5G. The sphere is far smaller than the wavelength, and a value for a range is a mean over photon energy.", "r²SCAN puts the filled d bands of Cu too high, so any transitions from them begin too low, in a true metal by some tenths of an eV.", "The lowest plasmon is taken as the first energy at which ε₁ rises through zero with an ε₂ under 2, or under 5 if that zero is sharp. The strongest peak of energy loss can lie far higher."], "caution": "The crystal's structure or ground state is in some doubt; see the notes after the results.", "structure": {"cell": {"a": 6.699, "c": 22.101}, "sites": [["Ba", "6c", 0, 0, 0.1667], ["Cu", "18f", 0.0003, 0.3358, 0.6261], ["S", "18f", 0.0001, 0.3305, 0.4019]], "relaxed_in": "r²SCAN", "starting_structure": "a calculated one from the Alexandria database"}, "values": {"unscreened_plasma_energy_of_free_electrons_eV": 2.14, "least_unscreened_plasma_energy_over_polarisations_eV": 1.09, "polarisation_of_plasmon_and_onset": "across c", "lowest_plasmon_eV": 1.41, "interband_onset_eV": null, "width_of_clear_window_above_plasmon_eV": 0.54, "reflectance_percent": {"450 nm": 27, "550 nm": 19, "633 nm": 16, "650 nm": 16}, "permittivity_at_633_nm": {"ε1": 5.6, "ε2": 0.9}, "interband_ε2": {"0.5 eV": 17, "0.75 eV": 6.1, "1 eV": 2.1, "1.25 eV": 0.29, "1.5 eV": 0.17, "2 eV": 0.91, "3 eV": 4.4, "5 eV": 4.9}, "colour_CIELAB": {"L*": 51, "a*": -2, "b*": -12, "C*": 12}, "sunlight_absorbed_by_an_opaque_piece_percent": 69, "daylight_through_a_10_nm_film_percent": 81, "width_of_hyperbolic_range_eV": 0.46, "absorption_of_a_small_sphere_in_water_um2_per_um3": {"400 to 700 nm": 6.5, "700 to 1350 nm": 14}, "mean_interband_ε2_from_800_to_2500_nm": 3.9}, "ground_state": {"method": "r²SCAN", "program": "dft", "energy_above_hull_meV_per_atom": 67, "magnetic_order": "none"}, "notes_on_the_results": {"notes": ["The free electrons' plasma energy is 2.14 eV (2.5 across c and 1.1 along c). The plasmon is given for light polarised across c, where the crystal conducts best. With the transitions between bands, the lowest plasmon lies at 1.41 eV, where that polarisation's ε₁ rises through zero and ε₂, with the free electrons' part, is 0.40. By axis, the lowest plasmons are: 1.41 eV across c and none under 8 eV (a zero at 0.81 eV is too damped) along c.", "Up to 8 eV, the mean ε₂ of the transitions between bands has local peaks of 5.9 at 2.8 eV and 6.2 at 6.2 eV. For light polarised across c, the ε₂ of the transitions between bands is already over 1 at 0.3 eV, the lowest energy that is looked at, so no onset is given. But it falls under 1 higher up. Counting only energies below 5 eV, it stays there longest from 1.12 eV, and that stretch ends at 1.95 eV. It stays under 1 from the plasmon up to 1.95 eV, which is a clear window of 0.54 eV.", "At 633 nm, by axis, ε is 4.3 + 1.1i across c and 8.2 + 0.46i along c. Depending on the polarisation, it reflects 13% across c and 23% along c, a contrast of 10 points.", "Between 0.5 and 5 eV, a small sphere of it in water absorbs with its most prominent peak at 1.19 eV, where its cross-section for each volume is 103 μm² per μm³ and ε is −3.5 + 0.82i for the polarisation that absorbs most. The sphere's plasmon needs ε₁ near −3.5 and a small ε₂.", "From 0.91 eV to 1.37 eV the crystal is hyperbolic: ε₁ is negative for one polarisation and positive for another, and in both larger in size than ε₂. The loss matters least at 1.20 eV, where ε is −3.3 + 0.77i across c and 4.4 + 0.38i along c. Its lower end is set by the positive ε₁, and just beyond it ε is 1.4 + 1.6i along c. Its upper end is set by the negative ε₁, and just beyond it ε is −0.33 + 0.42i across c.", "The remaining notes are on the crystal's structure and ground state.", "The crystal lies 67 meV per atom above another structure of this formula, one from Alexandria in space group Pm-3n."]}, "run_times": {"this_property": ["r²SCAN single point with independent-particle optics (14 atoms, 245 k-points, 178 bands, k·p interpolation between the k-points): 50 s on 16 vCPUs (Intel Xeon)."]}}